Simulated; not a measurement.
{"material": "amorphous Ca₆₈Ti₂₀La₁₂", "nominal_atomic_percent": {"Ca": 68.0, "La": 12.0, "Ti": 20.0}, "how_its_cells_were_made": "The learned potential PET-MAD-S 1.6 cooled 6 melts of about 100 atoms (starting temperature 1600 to 1900 K) at 17 to 21 K/ps, with its pressure corrected to DFT's, to 45% of their starting temperature, and then to 300 K in a few ps. VASP, in r²SCAN at one k-point, without spin, then relaxed each glass's atoms and volume at 0 K. So fast a quench leaves more disorder than a real glass has, and the composition may really crystallise or unmix.", "caution": "Some of these results are doubtful; see the notes after them.", "cell": "Number 1 of 5. One cell's values scatter about the glass's.", "atoms_in_the_cell": {"Ca": 68, "La": 12, "Ti": 20}, "structure": {"method": "A learned potential's quench, relaxed in r²SCAN by VASP.", "cubic_cell_side_angstrom": 15.573, "positions_angstrom": {"Ca": [[1.36, 8.37, 3.43], [11.88, 11.7, 8.18], [0.3, 5.71, 14.96], [9.06, 14.26, 1.34], [13.7, 8.02, 12.93], [0.72, 9.65, 15.1], [5.59, 8.61, 3.53], [2.99, 14.71, 2.99], [1.33, 2.68, 6.21], [10.62, 6.57, 11.46], [9.36, 7.67, 2.79], [13.14, 11.38, 14.58], [11.19, 0.95, 3.83], [11.22, 6.16, 7.56], [14.98, 0.42, 13.63], [15.03, 6.36, 6.26], [2.58, 4.83, 8.99], [8.25, 12.27, 9.39], [5.12, 7.64, 9.48], [5.45, 2.57, 15.54], [12.89, 14.44, 0.96], [10.91, 11.04, 2.08], [7.25, 6.41, 0.0], [3.6, 2.7, 3.5], [8.94, 14.36, 6.27], [10.2, 8.92, 14.68], [4.82, 2.28, 11.33], [5.36, 3.13, 6.97], [13.38, 3.04, 6.67], [3.15, 15.09, 13.24], [6.32, 12.62, 3.94], [3.64, 5.99, 5.37], [2.04, 8.37, 7.66], [8.78, 12.52, 13.3], [6.89, 0.48, 9.08], [13.3, 2.73, 0.81], [15.03, 0.8, 3.46], [9.2, 2.57, 1.01], [3.41, 11.2, 1.83], [6.92, 4.6, 3.32], [7.52, 4.86, 9.59], [13.25, 3.86, 12.79], [7.19, 10.54, 0.64], [0.13, 4.69, 3.05], [9.18, 2.83, 6.42], [7.56, 6.67, 6.24], [7.44, 0.34, 13.19], [1.63, 2.09, 0.41], [6.84, 0.83, 3.68], [12.28, 13.04, 4.73], [4.17, 8.73, 14.78], [10.81, 3.04, 9.85], [8.91, 8.76, 8.91], [11.64, 4.87, 3.76], [9.09, 10.49, 5.46], [3.59, 5.76, 1.36], [11.11, 0.85, 13.73], [11.13, 5.54, 15.35], [12.32, 8.77, 5.05], [14.93, 11.48, 2.78], [15.01, 10.68, 6.4], [8.49, 3.84, 13.02], [1.4, 3.32, 12.17], [13.38, 7.9, 1.54], [11.14, 10.4, 11.4], [10.1, 15.05, 10.37], [4.66, 5.67, 12.78], [5.41, 13.88, 0.08]], "La": [[1.5, 7.58, 11.46], [0.88, 13.45, 0.29], [14.34, 5.35, 9.75], [12.67, 15.39, 7.54], [0.33, 14.05, 5.91], [13.98, 8.61, 9.28], [13.65, 0.99, 10.22], [7.21, 8.87, 12.37], [3.01, 11.55, 5.8], [5.76, 10.32, 7.18], [13.09, 13.68, 11.69], [4.01, 15.24, 6.51]], "Ti": [[3.41, 12.53, 11.22], [1.28, 10.6, 12.01], [3.82, 15.03, 9.94], [0.76, 11.05, 9.27], [3.34, 10.82, 9.13], [0.33, 12.66, 13.38], [1.22, 0.31, 10.7], [14.73, 13.25, 8.81], [0.19, 2.46, 9.29], [2.97, 11.72, 13.87], [5.48, 11.54, 13.14], [4.93, 13.0, 8.88], [2.64, 1.53, 8.87], [0.76, 13.19, 10.86], [14.44, 11.28, 11.15], [3.84, 9.82, 11.83], [5.87, 13.7, 11.43], [2.12, 13.43, 8.46], [0.44, 0.06, 8.14], [5.65, 11.06, 10.46]]}}, "density": {"method": "The volume that VASP's r²SCAN gave after the learned potential's quench.", "known_error": "Against 31 measured amorphous metals it was 3% high on average, and its root-mean-square error in a change was 9%.", "g_per_cm3": 2.35}, "resistivity": {"method": "Calculated by the Kubo–Greenwood formula, in r²SCAN without spin, by our plane-wave PAW DFT code, at 500 eV on a shifted 3×3×3 mesh. The formula's delta function is broadened to a half-width of 0.1 eV at 1/e of its height. The conductivity is averaged over the axes. The structure is VASP's relaxed one, with no thermal motion, so the temperature enters only by the Fermi function. Spin–orbit coupling, localisation beyond the cell, and a real sample's impurities, voids and surfaces are left out.", "known_error": "It narrowly missed our bar on 93 measured amorphous metals with under 40% of Mn, Fe and Co. It was about 10% low on average, and the root-mean-square error of the logarithm was 26% (32% among films), against 53% for one constant. By a split made afterwards, the 71 that are based on transition metals give 21% against 28%, with 83% of clearly different pairs in the right order, where our bar is 85%. All ten that measure over 300 µΩ cm came out at 0.4 to 0.7 of that. Only one of the 93 held nitrogen, and none was a boride or phosphide of an early transition metal.", "at_300_k_microohm_cm": 125.0, "at_other_broadenings_microohm_cm": {"0.05 eV": 127.0, "0.2 eV": 131.0, "0.4 eV": 161.0}, "notes_on_the_results": {"cautions": ["Among the checked alloys that were calculated at 100 to 200 µΩ cm, one constant did as well as this method (22%), so a small difference from another such alloy may not be real."]}}, "density_of_states": {"method": "Our sums over the same levels, in r²SCAN without spin, by our plane-wave PAW DFT code, each broadened by exp(−x²/s²) with s = 0.15 eV, and counting both spins.", "known_error": "It wasn't checked against measurements. A measured Sommerfeld coefficient is larger than the bare one, by the electrons' coupling to vibrations and spins.", "at_the_fermi_level_per_ev_and_atom": 1.2}, "notes_on_the_results": {"caution": ["Some or all of this alloy's cells have partly unmixed, into domains about as wide as a cell. So the values can depend on the cell's size, and needn't be a uniform glass's."]}, "run_times": ["r²SCAN ground state and Kubo–Greenwood sums in our DFT code (100 atoms): 210 s on 60 vCPUs (AMD EPYC)."]}